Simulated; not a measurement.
{"title": "Electromigration: the electrons' wind on dissolved In as it jumps into a vacancy of Mo", "method": "Plane-wave PAW DFT, at 570 eV with a Fermi–Dirac smearing of 0.1 eV and no spin–orbit coupling, in a cell of 64 sites at the cold lattice. r²SCAN relaxed this named jump's ends, from shaken starts, and its path, by a nudged elastic band of five images, and searched its start and top for lower electronic states. Other routes through the crystal weren't searched here. On a spline through that band, and with no further relaxation, 9 images (half of them by symmetry) gave self-consistent Hamiltonians on 5×5×5 k-points, which the program projected on s, p and d orbitals on 2×2×2. The highest energy is that of a parabola through the top three. The wind is from our own script, and not from that program. It sets each Hamiltonian into the infinite crystal, solves for the scattered waves at the Fermi level (broadened by 0.06 eV) to all orders, fills them as a current would with one relaxation time for all, and sums their work on the atom and its yielding neighbours. Between images it interpolates the Hamiltonians by a cubic, and takes more points of that wherever the force peaks. PBEsol, RPBE and LAK take the same path, scaled to each one's own volume of the crystal, and start from the same spin state. This is a jump in the bulk, whereas atoms in a thin line mostly move along its boundaries and faces. LAK's energies aren't given.", "our tests": "From cells of 64 sites to ones of 108 or 125, r²SCAN's K changed by 1 to 11% for the own atoms of Al, Cu and Mo, by 9 µΩ·cm (over half of a value near zero) for Rh's, and by 40% for Ni in NiAl. From about 100 sites to twice as many, it changed by 7% for that jump and by 4% for one of Al in CuAl2. Twice as many images changed it by 2% or less for Mn in Cu and Nb in Al3Nb, by 3 and 12 µΩ·cm (17% and nearly all, of values near zero) for Ir in IrAl and Rh in RhSi, and by 6 to 48% for Co in Cu, Rh, Ir, W and Co2Si, whose electronic state seems to switch on the way. A band of 11 images changed it by at most 5% in five crooked jumps, and twice the broadening raised Mo's by 11%. On unrelaxed jumps in PBEsol, a rough second route through the program's own linear response gave the force at the top within about 15% in Cu and Al and 35% in Mo. The single relaxation time is untested, and matters most where electrons and holes nearly cancel.", "lab check": "This method missed its lab check. Against 14 firmly measured effective charges times resistivities, nearly all in noble or simple metals, the main method had the wrong sign in 1 (sodium, whose cold cell distorted), and erred by a factor of 1.7 on average, with a wrong sign counted as tenfold. Against 14 less certain ones it had the wrong sign in 4, and the factor was 3.3. In transition metals its sign was wrong in 3 of 4. Most measurements include the direct force, and laboratories differ severalfold. We found none for Ru, Mo, Rh, Ir, W or a compound.", "host": {"formula": "Mo", "structure": "bcc", "space group": "Im-3m (229)", "a, b and c in r²SCAN, Å": [3.151, 3.151, 3.151]}, "jump": {"sites": "from the Mo site to another", "length, Å": 2.73, "in units of a, b and c": [0.5, 0.5, 0.5]}, "result": {"about": "K is the current's work over the whole jump, divided by the jump's length, the charge e and the current density. It's negative where the atom is pushed along the electrons' flow, towards the anode, and K over the metal's resistivity is the wind's part of this jump's effective charge Z*. The field's direct force isn't in it. An element's measured Z* combines all the jumps that carry it through the crystal, and a solute's also has the flow of vacancies around it.", "the wind's coefficient K, in µΩ·cm, for a current along the jump": {"r²SCAN": 31, "PBEsol": 32, "RPBE": 33, "LAK": 29}, "K with the Fermi level 0.05 eV lower and higher, in r²SCAN": [31, 32], "direction": "As calculated, with the current along the jump, the wind pushes it against the electrons' flow in each method, and their range is 13% of their mean. K's real sign may be the opposite, since this method often had the wrong sign against the few, uncertain measurements in transition metals.", "the size of its mean force at 10 MA/cm², in r²SCAN, eV/µm": 0.031, "the highest energy over the start, with no current, eV": {"r²SCAN": 0.55, "PBEsol": 0.47, "RPBE": 0.42}, "rates": {"about": "The common logarithm of (kT/h) exp(−E/kT), per second, for this jump once the vacancy is there, with the highest energy as E. The prefactor is assumed, so it may be a power of ten or two off. In our tests, larger cells changed such barriers by up to 7%, or by up to about 2.5 powers of ten at 105 °C.", "105 °C": {"r²SCAN": 5.6, "PBEsol": 6.6, "RPBE": 7.3}, "400 °C": {"r²SCAN": 9.0, "PBEsol": 9.6, "RPBE": 10.0}}}, "along the path, in r²SCAN": {"the atom's progress along the jump at each image, Å": [0.26, 0.53, 0.8, 1.08, 1.36, 1.65, 1.93, 2.2, 2.47], "energy at each image, eV": [0.0, 0.1, 0.3, 0.48, 0.55, 0.48, 0.3, 0.1, 0.0], "K in each stretch between images, µΩ·cm": [47, 35, 34, 37, 38, 34, 35, 48], "its nearest atoms in r²SCAN, Å": {"at the start": ["3 Mo at 2.75", "3 Mo at 2.85", "3 Mo at 3.00", "1 Mo at 3.03", "3 Mo at 3.28"], "at the top": ["6 Mo at 2.72"]}, "the whole defect's resistivity, µΩ·cm per at.%": {"by our script, with Ziman's formula, along the jump": {"at the start": 10.6, "at the middle image": 10.7}, "at the start, as a mean over directions": {"by that formula": 13.0, "by the program's own solver, in r²SCAN": 11.6}}}, "series": ["The electrons' wind on dissolved In in conductors for wiring", "The electrons' wind on atoms that jump 2.73 Å into a vacancy of Mo"], "structures, in r²SCAN": {"crystal": {"primitive vectors, Å": [[-1.5755, 1.5755, 1.5755], [1.5755, -1.5755, 1.5755], [1.5755, 1.5755, -1.5755]], "atoms, Å": ["Mo 0 0 0"], "supercell, in primitive vectors": [[4, 0, 0], [0, 4, 0], [0, 0, 4]]}, "the jump's two sites, Å": [[0.0, 0.0, 0.0], [1.5755, 1.5755, 1.5755]], "the atom and its nearest at the start, from its first site": ["In 0.15 0.149 0.15", "Mo 1.632 -1.634 1.633", "Mo -1.633 1.632 1.632", "Mo 1.632 1.633 -1.633", "Mo 1.6 -1.589 -1.587", "Mo -1.588 1.6 -1.588", "Mo -1.589 -1.591 1.599", "Mo 3.144 0.008 0.008", "Mo 0.008 3.145 0.006", "Mo 0.009 0.008 3.146", "Mo -1.597 -1.596 -1.597", "Mo -0.001 -3.121 -0.002", "Mo -3.122 -0.001 -0.003", "Mo -0.001 -0.001 -3.122", "Mo 0.008 3.139 3.138", "Mo 3.141 0.009 3.139", "Mo 3.14 3.141 0.009"], "the atom and its nearest at the top, from its first site": ["In 0.788 0.788 0.788", "Mo 1.622 -1.662 1.624", "Mo 3.238 -0.046 -0.047", "Mo -1.662 1.622 1.623", "Mo -0.046 3.237 -0.048", "Mo 1.623 1.623 -1.663", "Mo -0.048 -0.048 3.239", "Mo 0.007 3.125 3.123", "Mo 1.568 -1.55 -1.547", "Mo -1.55 1.569 -1.549", "Mo 3.125 0.007 3.124", "Mo -1.55 -1.552 1.568", "Mo 3.125 3.127 0.008", "Mo -0.001 0 -3.11", "Mo -3.111 0 -0.002", "Mo 4.686 1.575 1.577", "Mo 1.575 4.687 1.575", "Mo 1.576 1.575 4.686", "Mo 0 -3.111 0", "Mo -1.575 -1.573 -1.576", "Mo 3.15 3.148 3.151"]}, "run_times": ["r²SCAN relaxation of the perfect crystal (1 atoms): 5 s on 8 vCPUs (AMD EPYC).", "r²SCAN relaxations and nudged elastic band in the DFT code (63 atoms): 3,298 s on 16 vCPUs (AMD EPYC).", "r²SCAN single points along a jump, with their models in local orbitals, in the DFT code (63 atoms): 1,387 s on 16 vCPUs (AMD EPYC 9755).", "PBEsol stresses of the perfect crystal, for its volume, in the DFT code (1 atoms): 10 s on 8 vCPUs (AMD EPYC).", "PBEsol single points along a jump, with their models in local orbitals, in the DFT code (63 atoms): 437 s on 16 vCPUs (AMD EPYC 9R45).", "RPBE stresses of the perfect crystal, for its volume, in the DFT code (1 atoms): 6 s on 8 vCPUs (AMD EPYC).", "RPBE single points along a jump, with their models in local orbitals, in the DFT code (63 atoms): 1,102 s on 16 vCPUs (Intel Xeon).", "LAK stresses of the perfect crystal, for its volume, in the DFT code (1 atoms): 7 s on 8 vCPUs (AMD EPYC).", "LAK single points along a jump, with their models in local orbitals, in the DFT code (63 atoms): 829 s on 16 vCPUs (Intel Xeon 6975P-C).", "r²SCAN residual resistivity in the DFT code (63 atoms): 77 s on 16 vCPUs (AMD EPYC 9R45)."]}